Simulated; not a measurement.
{"property": "core-level binding energies and their shifts (XPS)", "surface": "bare C54-TiSi₂(001)", "species": "H (hydrogen atom), adsorbed whole. It is bonded to 1 Si and 1 Ti of the surface.", "structure_from": "r²SCAN+rVV10 in our DFT code relaxed it, after a search with a learned potential. It's the lowest structure found in which the adsorbate stays whole, and its reactions, which may lead lower, weren't searched for. In that functional it lies at -2.59 eV from the clean slab and the free adsorbate.", "series": ["Core levels after adsorption of single atoms on bare C54-TiSi₂(001), changing the element", "Core levels after adsorption of H on bare silicides and aluminides, changing the compound"], "slab": "The slab was cut from the bulk crystal, with 4 atomic layers. The lowest 2 are held at the bulk's places. Here its cell has 32 Ti, 64 Si and H in all, on 1.57 nm², which makes 0.64 of the added species per nm². This four-layer slab takes a slight (2×1) distortion, which is calculated and not a measured one. The clean face is metastable, as a rearranged form of a slab of 96 atoms lies about 1.1 eV lower in r²SCAN+rVV10.", "definition": "A binding energy is the energy that takes one electron out of that atom's core shell, with the other electrons relaxed and the nuclei held, as in the main line of an X-ray photoelectron spectrum (XPS). It counts from the Fermi level. For a shift from a gas, the clean face's work function is added. A shift is this line less the other, so that a positive one is a higher binding energy. Its initial-state part is the change in the depth of the shell's Kohn–Sham level without a hole, and its final-state part is the rest, which is negative where the hole is better screened. Satellites, multiplets and vibrations are left out.", "method": "Plane-wave PAW DFT in VASP 6.6.1, in r²SCAN, RPBE and PBEsol, all on that one structure, with a cutoff of 450 eV, real-space projectors, Gaussian smearing of 0.15 eV, a Γ-centred 3×3 mesh, and the Coulomb kernel cut off across the vacuum. The PAW files are Ti_sv, Si_GW and H. Each energy is the difference of two self-consistent total energies, with and without the hole (ΔSCF). The hole is spherical and has no spin, and the rest of the core is frozen. The runs have no spin. The electron goes to the Fermi level. Our own classical correction, for a charge and its mirror image with the calculated dipole, takes out the repulsion of the hole's periodic images. Charges are Bader's, from critic2, and count the hole's own. They're only a rough guide to a shift, since a hole makes its atom's basin swell, and the border between two atoms of one element moves easily. So a species' gain of Bader electrons overstates what the hole draws from the slab, most of all where its atom is bonded to the surface. A bond here is a distance within about 0.4 Å of the sum of two covalent radii.", "scale": "The calculation gives only differences, so each functional is made to match one measured line of each element, which no shift depends on: Ti 2p3/2 at 453.8 eV from the Fermi level in titanium (as given by the X-Ray Data Booklet); Si 2p3/2 at 107.1 eV in SiH4 gas (our estimate from the 107.3 eV that Ozaki et al., 2016 give for Si 2p, which we take for the doublet's centre).", "known_errors": "Our lab check was on faces of metals, clean and with atoms or small molecules. r²SCAN missed 19 measured shifts of the substrate's own top atoms by 0.07 eV on average, or 20% of their mean size (RPBE by 0.06 eV and PBEsol by 0.06 eV), and by 0.1 at most, and had the right sign in 15 of the 15 of 0.2 eV or more. It missed 34 binding energies by 0.20 eV on average, or 0.05% (RPBE by 0.26 eV and PBEsol by 0.27 eV), and by 0.7 at most. In a change of those from one species or surface to another it missed by 0.29 eV, or 23% of the changes' mean size. That met our own marks. It had no case like this one, with such a species on this sort of substrate, so these values' errors may be larger. The scale of Ti is set in a metallic crystal, and carries over to other materials less well. On such scales r²SCAN's binding energies of gases were off from measurements by -0.1 to +0.1 eV for Sn, -1.2 to -0.3 eV for Ti, -1.1 to -0.3 eV for Cr, +0.3 to +0.4 eV for Fe and +0.2 to +0.9 eV for Co (at most 0.3%), and no other element was tested. A distance between such a line and another element's has that error too, and shifts between like compounds should be surer. On the molecules by which we chose the PAW files, r²SCAN's shifts differed on average from those of all-electron PySCF, whose whole core relaxes, by 0.09 eV for Ti (3%; 3 molecules; 0.10 eV in the final-state part alone) and 0.18 eV for Si (7%; 6 molecules; 0.11 eV in the final-state part alone). In tests on Al, Cu or Ru, a line moved by 0.02 eV on average and 0.07 at most with the holes twice as far apart, at the same coverage (6 holes, in PBEsol); by 0.01 eV on average and 0.02 at most with a finer k-mesh (6 holes, in PBEsol); by 0.04 eV on average and 0.14 at most with a cutoff of 600 eV and exact projectors (6 holes, in r²SCAN). At the top of a tall species the holes' distance moved one by 0.11 eV. No thicker slab of a metal was tested. No shift of a surface species from a free molecule was checked against measurements, and such a one also has the error of the face's vacuum level. The lines are for this coverage, and include the field of the species in the other cells. In three PBEsol tests outside metals, a quarter of the coverage moved a line by 0.14 to 0.37 eV, or 14 to 27% of the species' change to the vacuum level. A line also depends on its structure: bonds 0.02 Å shorter moved one molecule's Hf 4f by 0.22 eV.", "substrate": {"about": "Its own lines are of a hole in a supercell of 108 atoms of the bulk crystal, at the slab's calculated lattice. The scales' crystals have lattices of their own, so even a pure metal's line can differ a little from the one that sets its scale.", "binding_energy_eV": {"Ti 2p3/2": {"r²SCAN": 453.35, "RPBE": 453.39, "PBEsol": 453.36}, "Si 2p3/2": {"r²SCAN": 98.97, "RPBE": 99.08, "PBEsol": 99.16}}, "clean_face's_work_function_eV": {"r²SCAN": 3.76, "RPBE": 3.66, "PBEsol": 3.84}, "work_function_with_the_species_in_r²SCAN_eV": 3.79}, "lines": [{"line": "Ti 2p3/2", "atom": "Ti1", "which_is": "surface Ti bonded to H and 8 Si", "atoms_like_it_with_itself": 1, "bond_lengths_ang": {"H": [1.99], "Si": "2.55 to 2.89"}, "height_over_the_clean_face's_outermost_heavy_atom_ang": 0.0, "binding_energy_eV": {"r²SCAN": 453.86, "RPBE": 453.86, "PBEsol": 453.82}, "shifts": [{"from": "the substrate's own line", "eV": {"r²SCAN": 0.51, "RPBE": 0.47, "PBEsol": 0.46}, "initial-state_part_in_r²SCAN_eV": 0.81, "final-state_part_in_r²SCAN_eV": -0.3}], "in_r²SCAN": {"bader_charge_without_and_with_the_hole_e": [1.25, 0.85], "correction_for_the_hole's_images_already_included_eV": 0.0}}, {"line": "Si 2p3/2", "atom": "Si2", "which_is": "surface Si bonded to H, 2 Si and 4 Ti", "atoms_like_it_with_itself": 1, "bond_lengths_ang": {"H": [1.66], "Si": [2.53, 2.59], "Ti": [2.61, 2.63, 2.63, 2.97]}, "height_over_the_clean_face's_outermost_heavy_atom_ang": 0.0, "binding_energy_eV": {"r²SCAN": 99.49, "RPBE": 99.55, "PBEsol": 99.63}, "shifts": [{"from": "the substrate's own line", "eV": {"r²SCAN": 0.51, "RPBE": 0.47, "PBEsol": 0.48}, "initial-state_part_in_r²SCAN_eV": 0.59, "final-state_part_in_r²SCAN_eV": -0.08}], "in_r²SCAN": {"bader_charge_without_and_with_the_hole_e": [-0.04, -0.72], "correction_for_the_hole's_images_already_included_eV": 0.0}}], "agreement_of_the_functionals": {"shifts_whose_sign_they_agree_on": 2, "shifts_whose_sign_they_disagree_on": 0, "their_mean_span": "0.04 eV, or 8% of the shifts' mean size"}, "clean_face's_top_atoms'_binding_energies_in_r²SCAN_eV": ["Si bonded to 2 Si and 4 Ti, 0.1 Å deep: 99.04", "Ti bonded to 8 Si, 0.1 Å deep: 453.74", "Ti bonded to 10 Si, 2.2 Å deep: 453.35", "Ti bonded to 10 Si, 2.1 Å deep: 453.68", "Si bonded to 2 Si and 5 Ti, 2.2 Å deep: 99.11"], "structure": {"about": "In Å, with z along the outward normal. The atoms with lines are numbered, and the rest of the species and the slab's nearest atoms follow.", "cell_ang": [[12.547, 0.0, 0.0], [-1.763, 12.492, 0.0], [0.0, 0.0, 18.0]], "atoms": ["Ti1 0.00 0.00 0.00", "Si2 -2.54 0.69 0.01", "H -1.55 0.16 1.23", "Si -3.01 1.81 -2.20", "Si -0.40 1.34 -2.14", "Si -5.12 0.78 -0.04", "Si 0.90 -2.43 -0.07", "Si 0.54 -1.29 -2.19", "Ti -2.15 -0.80 -2.10", "Ti -3.54 3.13 -0.08", "Si -0.88 2.75 0.01", "Si 1.92 1.93 0.03", "Si 2.75 -0.44 0.00", "Si -1.64 -2.33 -0.10", "Ti -4.33 -1.67 -0.07", "Ti 2.35 0.76 -2.21", "Si -4.85 -0.32 -2.19"]}, "run_times": ["the ground state of a slab in VASP, in PBEsol and then RPBE and then r²SCAN (97 atoms): 1,859 s on 16 vCPUs (Intel Xeon).", "a core hole of a slab in VASP, in PBEsol and then RPBE and then r²SCAN, 2 runs (97 atoms): 3,232 to 7,933 s each on 16 vCPUs (AMD EPYC, Intel Xeon)."]}